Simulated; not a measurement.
{"formula": "YHg3", "space_group": "P6_3/mmc", "property": "electric field gradients and quadrupole couplings", "method": {"name": "r²SCAN", "program": "dft", "known_error": "These runs use's own PAW data, which differ from the ground state's."}, "notes": ["The gradients are for atoms at rest. Vzz is the tensor's principal value of largest size. A coupling is the size of eQVzz/h, for the isotope's tabulated quadrupole moment Q (Stone, IAEA, INDC(NDS)-0833, 2021).", "Spin–orbit coupling is left out, which can move the gradients at and beside Hg. In our tests it moved some heavy elements' by next to nothing, and Bi's in Bi₂Se₃ by over half.", "We haven't compared a gradient at Hg with measurement, so the known error doesn't cover it."], "caution": "Some of these results are doubtful; see the notes after them.", "values": {"sites": {"Y": {"Vzz_1e21_V_per_m2": 1.4, "asymmetry": 0.0}, "Hg": {"Vzz_1e21_V_per_m2": 13.3, "asymmetry": 0.99, "isotope": "201Hg", "quadrupole_coupling_size_MHz": 125, "highest_NQR_line_MHz": 71.9}}}, "structure": {"cell": {"a": 6.611, "c": 4.941}, "sites": [["Y", "2c", "1/3", "2/3", 0.25], ["Hg", "6h", 0.8347, 0.6694, 0.25]], "relaxed_in": "r²SCAN", "starting_structure": "a measured one from the Crystallography Open Database"}, "ground_state": {"method": "r²SCAN", "program": "dft", "energy_above_hull_meV_per_atom": 0, "magnetic_order": "none"}, "notes_on_the_results": {"notes": ["At Y, a coarser mesh of k-points may change the gradient by up to a quarter, or by 0.04 × 10²¹ V/m² where it is small.", "Where the asymmetry is near 1, Vzz's sign and axis say little."]}, "run_times": {"this_property": ["r²SCAN single point with electric field gradients (8 atoms, 2,499 k-points): 91 s on 4 vCPUs (Intel Xeon).", "r²SCAN single point with electric field gradients on a coarser k-mesh as a check (8 atoms, 1,300 k-points): 44 s on 4 vCPUs (Intel Xeon).", "Together these used 9.0 vCPU-minutes."]}}